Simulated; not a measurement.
{"material": "amorphous Al₀.₈La₀.₂O₁.₀₉N₀.₂₇ on GaN", "family": "amorphous insulators on GaN and silicon carbide", "design": {"channel": "GaN", "host": "Al", "guest": "La", "share": 0.2, "nitrogen": 0.2}, "what": "one periodic stack of amorphous Al₀.₈La₀.₂O₁.₀₉N₀.₂₇ and GaN(0001), with two interfaces", "formula": "Al44Ga120La11H18N137O66", "method": "Quenched from the melt with the learned potential PET-MAD, and partly relaxed in r²SCAN with the channel's inner planes held. The barriers use this stack's line-up, HSE06 edges for the channel, and dielectric-dependent PBE0 edges for the vibrating glass. The channel is two mirrored halves, whose backs are capped with hydrogen and face each other across a gap.", "check_against_measurements": {"summary": "Barriers for holes were compared with 18 photoemission values from three groups, mostly of simple oxides on GaN. A change of insulator within one group's values was 0.63 eV off, against 1.03 eV for predicting no change, but among the metal oxides alone it was hardly better than predicting no change. Barriers for electrons failed the same check (1.6 eV off, no better than no change), and oxynitrides, the interface's own dipole and the other properties are unchecked.", "properties": {"barrier for holes": {"bar": "missed, with an error in a change of 0.63 eV, where 0.5 was allowed and predicting no change gives 1.03", "least_change_taken_as_resolved": "0.65 eV"}}, "failed": {"barrier for electrons": "an error in a change of 1.63 eV, against a bar of 0.50 and 1.60 for predicting no change"}}, "known_limit": "Against 12 measured cases on GaN and SiC, ten of this method's conduction edges were within about 0.8 eV, as often high as low. MgO's was about 3 eV too low, and that of an oxide of Al and Ti 1.5 eV too high. So a change in the barrier for electrons between insulators was no better than predicting none.", "caveats": ["By our own rule, a cell is partly crystallised if its cations' strongest Bragg peak is over half a perfect crystal's. Glassy ones have 0.15 to 0.4 of it, and some lie between.", "The hybrid's gaps of these glasses can miss those of real films by about 2 eV either way. Silica's is 9.9 eV against a measured 8.9 (Afanas'ev and Stesmans, 2000), and MgO's barriers on GaN are 2.3 eV for holes and 0.1 for electrons, against a measured 1.2 and 2.8 (Supardan and colleagues, 2019)."], "against_photoemission": "This very pair wasn't compared. In the check's Al₂O₃ on GaN, the insulator's conduction edge over the channel's valence edge is 0.13 eV above the median of 3 series of measurements (whose values span 0.8 eV), and the barrier for holes is within 0.1 eV of the median of 2 series of measurements (whose values span 0.8 eV). Nitrogen moves the valence edge, and this design may miss by another amount.", "quench_ps": 13.8, "partly_crystallised": false, "strongest_bragg_peak_of_the_cations": 0.265, "barriers_ev": {"electrons": 1.903, "holes": 0.231}, "r2scan_gap_at_one_k_point_ev": 1.64, "largest_force_left_ev_angstrom": 0.045, "structure_from_learned_potential": {"lattice_angstrom": [[9.567, 5.524, 0.0], [-9.567, 5.524, 0.0], [0.0, 0.0, 47.515]], "sites_fractional": [["Ga", 0.9983, 0.4987, 0.5906], ["Ga", 0.1718, 0.8426, 0.5931], ["Ga", 0.0018, 0.0054, 0.5904], ["Ga", 0.1666, 0.3362, 0.5873], ["Ga", 0.3203, 0.6626, 0.5906], ["Ga", 0.3382, 0.1748, 0.5893], ["Ga", 0.4995, 0.5158, 0.5931], ["Ga", 0.6643, 0.8407, 0.5875], ["Ga", 0.4975, 0.0007, 0.5903], ["Ga", 0.6679, 0.3333, 0.5954], ["Ga", 0.8283, 0.6707, 0.5886], ["Ga", 0.8327, 0.1699, 0.5877], ["N", 0.1585, 0.6716, 0.5768], ["N", 0.3339, 0.0047, 0.5767], ["N", 0.1685, 0.1687, 0.5764], ["N", 0.3323, 0.5032, 0.5764], ["N", 0.4924, 0.8314, 0.5768], ["N", 0.5046, 0.3463, 0.5793], ["N", 0.6647, 0.6733, 0.576], ["N", 0.8364, 0.0034, 0.5759], ["N", 0.6644, 0.168, 0.5769], ["N", 0.8303, 0.5012, 0.5787], ["N", 0.0021, 0.8381, 0.5784], ["N", 0.9983, 0.3357, 0.5754], ["Ga", 0.1654, 0.6676, 0.5361], ["Ga", 0.3331, 0.9999, 0.5359], ["Ga", 0.167, 0.1665, 0.5353], ["Ga", 0.3346, 0.5012, 0.5356], ["Ga", 0.4982, 0.8329, 0.5357], ["Ga", 0.502, 0.3363, 0.5373], ["Ga", 0.6656, 0.6665, 0.5353], ["Ga", 0.8344, 0.0004, 0.535], ["Ga", 0.6656, 0.1673, 0.536], ["Ga", 0.8323, 0.4988, 0.5367], ["Ga", 0.0014, 0.8342, 0.5363], ["Ga", 0.9997, 0.3341, 0.5349], ["N", 0.0, 0.5, 0.5224], ["N", 0.1667, 0.8333, 0.5224], ["N", 0.0, 0.0, 0.5224], ["N", 0.1667, 0.3333, 0.5224], ["N", 0.3333, 0.6667, 0.5224], ["N", 0.3333, 0.1667, 0.5224], ["N", 0.5, 0.5, 0.5224], ["N", 0.6667, 0.8333, 0.5224], ["N", 0.5, 0.0, 0.5224], ["N", 0.6667, 0.3333, 0.5224], ["N", 0.8333, 0.6667, 0.5224], ["N", 0.8333, 0.1667, 0.5224], ["Ga", 0.0, 0.5, 0.4812], ["Ga", 0.1667, 0.8333, 0.4812], ["Ga", 0.0, 0.0, 0.4812], ["Ga", 0.1667, 0.3333, 0.4812], ["Ga", 0.3333, 0.6667, 0.4812], ["Ga", 0.3333, 0.1667, 0.4812], ["Ga", 0.5, 0.5, 0.4812], ["Ga", 0.6667, 0.8333, 0.4812], ["Ga", 0.5, 0.0, 0.4812], ["Ga", 0.6667, 0.3333, 0.4812], ["Ga", 0.8333, 0.6667, 0.4812], ["Ga", 0.8333, 0.1667, 0.4812], ["N", 0.1667, 0.6667, 0.4677], ["N", 0.3333, 1.0, 0.4677], ["N", 0.1667, 0.1667, 0.4677], ["N", 0.3333, 0.5, 0.4677], ["N", 0.5, 0.8333, 0.4677], ["N", 0.5, 0.3333, 0.4677], ["N", 0.6667, 0.6667, 0.4677], ["N", 0.8333, 1.0, 0.4677], ["N", 0.6667, 0.1667, 0.4677], ["N", 0.8333, 0.5, 0.4677], ["N", 0.0, 0.8333, 0.4677], ["N", 1.0, 0.3333, 0.4677], ["Ga", 0.1667, 0.6667, 0.4265], ["Ga", 0.3333, 1.0, 0.4265], ["Ga", 0.1667, 0.1667, 0.4265], ["Ga", 0.3333, 0.5, 0.4265], ["Ga", 0.5, 0.8333, 0.4265], ["Ga", 0.5, 0.3333, 0.4265], ["Ga", 0.6667, 0.6667, 0.4265], ["Ga", 0.8333, 1.0, 0.4265], ["Ga", 0.6667, 0.1667, 0.4265], ["Ga", 0.8333, 0.5, 0.4265], ["Ga", 0.0, 0.8333, 0.4265], ["Ga", 1.0, 0.3333, 0.4265], ["N", 0.0, 0.5, 0.413], ["N", 0.1667, 0.8333, 0.413], ["N", 0.0, 0.0, 0.413], ["N", 0.1667, 0.3333, 0.413], ["N", 0.3333, 0.6667, 0.413], ["N", 0.3333, 0.1667, 0.413], ["N", 0.5, 0.5, 0.413], ["N", 0.6667, 0.8333, 0.413], ["N", 0.5, 0.0, 0.413], ["N", 0.6667, 0.3333, 0.413], ["N", 0.8333, 0.6667, 0.413], ["N", 0.8333, 0.1667, 0.413], ["Ga", 0.0, 0.5, 0.3719], ["Ga", 0.1667, 0.8333, 0.3719], ["Ga", 0.0, 0.0, 0.3719], ["Ga", 0.1667, 0.3333, 0.3719], ["Ga", 0.3333, 0.6667, 0.3719], ["Ga", 0.3333, 0.1667, 0.3719], ["Ga", 0.5, 0.5, 0.3719], ["Ga", 0.6667, 0.8333, 0.3719], ["Ga", 0.5, 0.0, 0.3719], ["Ga", 0.6667, 0.3333, 0.3719], ["Ga", 0.8333, 0.6667, 0.3719], ["Ga", 0.8333, 0.1667, 0.3719], ["N", 0.1667, 0.6667, 0.3584], ["N", 0.3333, 1.0, 0.3584], ["N", 0.1667, 0.1667, 0.3584], ["N", 0.3333, 0.5, 0.3584], ["N", 0.5, 0.8333, 0.3584], ["N", 0.5, 0.3333, 0.3584], ["N", 0.6667, 0.6667, 0.3584], ["N", 0.8333, 1.0, 0.3584], ["N", 0.6667, 0.1667, 0.3584], ["N", 0.8333, 0.5, 0.3584], ["N", 0.0, 0.8333, 0.3584], ["N", 1.0, 0.3333, 0.3584], ["H", 0.3333, 1.0, 0.3369], ["H", 0.1667, 0.1667, 0.3369], ["H", 0.3333, 0.5, 0.3369], ["H", 0.5, 0.8333, 0.3369], ["H", 0.6667, 0.6667, 0.3369], ["H", 0.6667, 0.1667, 0.3369], ["H", 0.8333, 0.5, 0.3369], ["H", 0.0, 0.8333, 0.3369], ["H", 1.0, 0.3333, 0.3369], ["Ga", 0.9998, 0.4983, 0.0008], ["Ga", 0.167, 0.8347, 0.0001], ["Ga", 0.001, 0.0019, 0.9977], ["Ga", 0.1662, 0.3331, 0.0005], ["Ga", 0.335, 0.67, 1.0], ["Ga", 0.3295, 0.1637, 0.9996], ["Ga", 0.5007, 0.5012, 0.0021], ["Ga", 0.6627, 0.8351, 0.994], ["Ga", 0.5033, 0.003, 0.002], ["Ga", 0.6676, 0.3338, 0.0038], ["Ga", 0.832, 0.6678, 0.0008], ["Ga", 0.8376, 0.1678, 0.0003], ["N", 0.1656, 0.6667, 0.0127], ["N", 0.3344, 0.0009, 0.014], ["N", 0.1668, 0.1665, 0.0138], ["N", 0.3333, 0.5013, 0.0141], ["N", 0.501, 0.8355, 0.0131], ["N", 0.4994, 0.3314, 0.0136], ["N", 0.666, 0.6707, 0.0125], ["N", 0.8323, 0.9979, 0.0127], ["N", 0.6703, 0.1693, 0.0143], ["N", 0.8337, 0.5002, 0.0142], ["N", 0.0001, 0.8349, 0.0129], ["N", 0.0016, 0.3347, 0.0144], ["Ga", 0.167, 0.6669, 0.0544], ["Ga", 0.3334, 0.0002, 0.0549], ["Ga", 0.1659, 0.1661, 0.0545], ["Ga", 0.3326, 0.5, 0.0549], ["Ga", 0.5013, 0.8331, 0.0542], ["Ga", 0.499, 0.3326, 0.0552], ["Ga", 0.667, 0.6689, 0.054], ["Ga", 0.833, 0.9986, 0.0535], ["Ga", 0.6677, 0.1664, 0.0554], ["Ga", 0.8342, 0.5008, 0.0554], ["Ga", 0.0004, 0.8347, 0.0543], ["Ga", 0.0002, 0.3331, 0.0551], ["N", 0.0, 0.5, 0.0681], ["N", 0.1667, 0.8333, 0.0681], ["N", 0.0, 0.0, 0.0681], ["N", 0.1667, 0.3333, 0.0681], ["N", 0.3333, 0.6667, 0.0681], ["N", 0.3333, 0.1667, 0.0681], ["N", 0.5, 0.5, 0.0681], ["N", 0.6667, 0.8333, 0.0681], ["N", 0.5, 0.0, 0.0681], ["N", 0.6667, 0.3333, 0.0681], ["N", 0.8333, 0.6667, 0.0681], ["N", 0.8333, 0.1667, 0.0681], ["Ga", 0.0, 0.5, 0.1093], ["Ga", 0.1667, 0.8333, 0.1093], ["Ga", 0.0, 0.0, 0.1093], ["Ga", 0.1667, 0.3333, 0.1093], ["Ga", 0.3333, 0.6667, 0.1093], ["Ga", 0.3333, 0.1667, 0.1093], ["Ga", 0.5, 0.5, 0.1093], ["Ga", 0.6667, 0.8333, 0.1093], ["Ga", 0.5, 0.0, 0.1093], ["Ga", 0.6667, 0.3333, 0.1093], ["Ga", 0.8333, 0.6667, 0.1093], ["Ga", 0.8333, 0.1667, 0.1093], ["N", 0.1667, 0.6667, 0.1228], ["N", 0.3333, 1.0, 0.1228], ["N", 0.1667, 0.1667, 0.1228], ["N", 0.3333, 0.5, 0.1228], ["N", 0.5, 0.8333, 0.1228], ["N", 0.5, 0.3333, 0.1228], ["N", 0.6667, 0.6667, 0.1228], ["N", 0.8333, 1.0, 0.1228], ["N", 0.6667, 0.1667, 0.1228], ["N", 0.8333, 0.5, 0.1228], ["N", 0.0, 0.8333, 0.1228], ["N", 1.0, 0.3333, 0.1228], ["Ga", 0.1667, 0.6667, 0.164], ["Ga", 0.3333, 1.0, 0.164], ["Ga", 0.1667, 0.1667, 0.164], ["Ga", 0.3333, 0.5, 0.164], ["Ga", 0.5, 0.8333, 0.164], ["Ga", 0.5, 0.3333, 0.164], ["Ga", 0.6667, 0.6667, 0.164], ["Ga", 0.8333, 1.0, 0.164], ["Ga", 0.6667, 0.1667, 0.164], ["Ga", 0.8333, 0.5, 0.164], ["Ga", 0.0, 0.8333, 0.164], ["Ga", 1.0, 0.3333, 0.164], ["N", 0.0, 0.5, 0.1775], ["N", 0.1667, 0.8333, 0.1775], ["N", 0.0, 0.0, 0.1775], ["N", 0.1667, 0.3333, 0.1775], ["N", 0.3333, 0.6667, 0.1775], ["N", 0.3333, 0.1667, 0.1775], ["N", 0.5, 0.5, 0.1775], ["N", 0.6667, 0.8333, 0.1775], ["N", 0.5, 0.0, 0.1775], ["N", 0.6667, 0.3333, 0.1775], ["N", 0.8333, 0.6667, 0.1775], ["N", 0.8333, 0.1667, 0.1775], ["Ga", 0.0, 0.5, 0.2186], ["Ga", 0.1667, 0.8333, 0.2186], ["Ga", 0.0, 0.0, 0.2186], ["Ga", 0.1667, 0.3333, 0.2186], ["Ga", 0.3333, 0.6667, 0.2186], ["Ga", 0.3333, 0.1667, 0.2186], ["Ga", 0.5, 0.5, 0.2186], ["Ga", 0.6667, 0.8333, 0.2186], ["Ga", 0.5, 0.0, 0.2186], ["Ga", 0.6667, 0.3333, 0.2186], ["Ga", 0.8333, 0.6667, 0.2186], ["Ga", 0.8333, 0.1667, 0.2186], ["N", 0.1667, 0.6667, 0.2321], ["N", 0.3333, 1.0, 0.2321], ["N", 0.1667, 0.1667, 0.2321], ["N", 0.3333, 0.5, 0.2321], ["N", 0.5, 0.8333, 0.2321], ["N", 0.5, 0.3333, 0.2321], ["N", 0.6667, 0.6667, 0.2321], ["N", 0.8333, 1.0, 0.2321], ["N", 0.6667, 0.1667, 0.2321], ["N", 0.8333, 0.5, 0.2321], ["N", 0.0, 0.8333, 0.2321], ["N", 1.0, 0.3333, 0.2321], ["H", 0.3333, 1.0, 0.2536], ["H", 0.1667, 0.1667, 0.2536], ["H", 0.3333, 0.5, 0.2536], ["H", 0.5, 0.8333, 0.2536], ["H", 0.6667, 0.6667, 0.2536], ["H", 0.6667, 0.1667, 0.2536], ["H", 0.8333, 0.5, 0.2536], ["H", 0.0, 0.8333, 0.2536], ["H", 1.0, 0.3333, 0.2536], ["N", 0.9727, 0.8525, 0.7686], ["O", 0.4745, 0.7939, 0.7633], ["Al", 0.1707, 0.1798, 0.9454], ["O", 0.7214, 0.6461, 0.7334], ["Al", 0.3712, 0.5447, 0.8484], ["Al", 0.3203, 0.7332, 0.7825], ["O", 0.3709, 0.9514, 0.9149], ["O", 0.3421, 0.1618, 0.629], ["O", 0.4736, 0.4666, 0.9631], ["O", 0.0062, 0.3397, 0.9093], ["Al", 0.4882, 0.1449, 0.644], ["Al", 0.8574, 0.6689, 0.8239], ["Al", 0.5608, 0.4673, 0.7341], ["O", 0.0323, 0.0403, 0.6312], ["O", 0.5145, 0.0443, 0.9627], ["Al", 0.9293, 0.091, 0.7535], ["O", 0.9388, 0.0765, 0.7935], ["Al", 0.0026, 0.3351, 0.9454], ["Al", 0.5638, 0.5621, 0.798], ["Al", 0.5654, 0.414, 0.8483], ["N", 0.9267, 0.159, 0.8619], ["Al", 0.3343, 0.4992, 0.9507], ["O", 0.451, 0.4641, 0.8666], ["Al", 0.3132, 0.4319, 0.7056], ["Al", 0.63, 0.866, 0.7831], ["Al", 0.3447, 0.0017, 0.948], ["O", 0.186, 0.2261, 0.9071], ["Al", 0.5939, 0.1897, 0.7451], ["N", 0.4965, 0.9893, 0.6313], ["N", 0.6759, 0.5377, 0.8215], ["N", 0.4119, 0.7655, 0.676], ["O", 0.2734, 0.2785, 0.7224], ["La", 0.0005, 0.8181, 0.9295], ["Al", 0.0249, 0.9799, 0.7966], ["O", 0.9696, 0.4687, 0.9612], ["O", 0.1855, 0.0813, 0.6808], ["O", 0.6737, 0.7327, 0.7856], ["O", 0.1423, 0.3263, 0.6257], ["Al", 0.7704, 0.0918, 0.8886], ["O", 0.5729, 0.1614, 0.7822], ["O", 0.2469, 0.0233, 0.7282], ["O", 0.9261, 0.6735, 0.859], ["O", 0.8104, 0.6875, 0.6277], ["Al", 0.8614, 0.107, 0.824], ["O", 0.7686, 0.2736, 0.734], ["O", 0.2367, 0.8366, 0.7707], ["Al", 0.0284, 0.3532, 0.8729], ["Al", 0.9985, 0.1798, 0.6419], ["Al", 0.0558, 0.6794, 0.7131], ["O", 0.9886, 0.472, 0.63], ["La", 0.9297, 0.4064, 0.7733], ["La", 0.4855, 0.7973, 0.9184], ["O", 0.6649, 0.3355, 0.9563], ["La", 0.3432, 0.0539, 0.8115], ["Al", 0.8026, 0.6854, 0.6992], ["Al", 0.6786, 0.1706, 0.9468], ["O", 0.9621, 0.4599, 0.8625], ["Al", 0.5216, 0.8872, 0.8426], ["N", 0.6518, 0.303, 0.6346], ["Al", 0.2615, 0.6396, 0.699], ["O", 0.284, 0.5439, 0.7262], ["O", 0.1807, 0.5608, 0.7883], ["N", 0.0411, 0.9467, 0.8895], ["Al", 0.3507, 0.1805, 0.708], ["O", 0.3484, 0.6566, 0.9617], ["O", 0.8345, 0.1427, 0.6268], ["O", 0.9785, 0.6394, 0.8034], ["O", 0.4676, 0.3235, 0.9121], ["O", 0.988, 0.609, 0.7458], ["Al", 0.6917, 0.7326, 0.6423], ["N", 0.5181, 0.58, 0.6323], ["N", 0.1666, 0.3397, 0.96], ["O", 0.2032, 0.8857, 0.8467], ["O", 0.3759, 0.8215, 0.8149], ["O", 0.7532, 0.9358, 0.7535], ["O", 0.9731, 0.0287, 0.7242], ["O", 0.433, 0.239, 0.8423], ["N", 0.6652, 0.858, 0.9547], ["O", 0.1901, 0.8591, 0.9615], ["Al", 0.6505, 0.1249, 0.8106], ["O", 0.0772, 0.5684, 0.6873], ["O", 0.5226, 0.2893, 0.7307], ["Al", 0.8364, 0.0106, 0.9477], ["O", 0.6895, 0.1675, 0.9103], ["O", 0.3721, 0.5306, 0.9152], ["O", 0.6124, 0.9482, 0.8774], ["N", 0.3311, 0.1632, 0.9585], ["O", 0.4941, 0.4918, 0.7023], ["O", 0.4912, 0.4638, 0.7669], ["O", 0.8381, 0.6402, 0.963], ["Al", 0.0429, 0.8637, 0.8582], ["La", 0.5674, 0.4277, 0.6604], ["Al", 0.1245, 0.4524, 0.6476], ["O", 0.7794, 0.5243, 0.6848], ["Al", 0.1828, 0.031, 0.6458], ["O", 0.8797, 0.5618, 0.9133], ["O", 0.271, 0.4832, 0.6726], ["O", 0.8607, 0.0369, 0.9112], ["Al", 0.0808, 0.9738, 0.7097], ["N", 0.9927, 0.7885, 0.6981], ["O", 0.7151, 0.7515, 0.6787], ["Al", 0.4911, 0.3283, 0.9478], ["O", 0.0032, 0.2912, 0.6692], ["O", 0.4618, 0.1861, 0.6791], ["N", 0.2749, 0.6437, 0.6292], ["La", 0.1573, 0.6503, 0.839], ["La", 0.8126, 0.3036, 0.6847], ["La", 0.2467, 0.3626, 0.7741], ["N", 0.1899, 0.8676, 0.6353], ["Al", 0.7973, 0.7887, 0.7579], ["Al", 0.0165, 0.0948, 0.8898], ["Al", 0.6704, 0.0142, 0.6422], ["Al", 0.85, 0.5085, 0.878], ["La", 0.4886, 0.1433, 0.8825], ["O", 0.4036, 0.5293, 0.8126], ["O", 0.4145, 0.7145, 0.8592], ["O", 0.6987, 0.0566, 0.6779], ["La", 0.981, 0.6597, 0.6504], ["O", 0.2401, 0.7696, 0.7175], ["O", 0.1925, 0.4477, 0.8563], ["O", 0.5339, 0.0665, 0.8396], ["O", 0.9536, 0.8662, 0.8266], ["O", 0.1952, 0.1255, 0.7944], ["Al", 0.3172, 0.9196, 0.7376], ["N", 0.8386, 0.1783, 0.9603], ["O", 0.4963, 0.0184, 0.7311], ["La", 0.5937, 0.8801, 0.7103], ["O", 0.6804, 0.8706, 0.6275], ["N", 0.6719, 0.9658, 0.8155], ["O", 0.6757, 0.3893, 0.8715], ["O", 0.0176, 0.2735, 0.7559], ["Al", 0.836, 0.4974, 0.947], ["Al", 0.3586, 0.3832, 0.8979], ["Al", 0.0436, 0.7399, 0.772], ["O", 0.8307, 0.2449, 0.8117], ["Al", 0.4006, 0.6249, 0.651], ["Al", 0.3382, 0.8241, 0.6447], ["N", 0.0067, 0.019, 0.9574]]}, "structure_after_r2scan": {"lattice_angstrom": [[9.567, 5.524, 0.0], [-9.567, 5.524, 0.0], [0.0, 0.0, 47.515]], "sites_fractional": [["Ga", 0.9986, 0.4966, 0.5907], ["Ga", 0.1721, 0.8401, 0.5933], ["Ga", 0.0018, 0.0032, 0.5904], ["Ga", 0.1669, 0.3344, 0.5875], ["Ga", 0.3209, 0.6604, 0.5908], ["Ga", 0.3376, 0.1724, 0.5895], ["Ga", 0.4995, 0.5139, 0.5932], ["Ga", 0.6648, 0.8389, 0.5878], ["Ga", 0.4977, 0.9986, 0.5905], ["Ga", 0.6668, 0.331, 0.5953], ["Ga", 0.8289, 0.6696, 0.5885], ["Ga", 0.833, 0.1682, 0.5881], ["N", 0.1592, 0.6695, 0.5769], ["N", 0.3343, 0.0031, 0.5767], ["N", 0.1682, 0.167, 0.5764], ["N", 0.3324, 0.5014, 0.5764], ["N", 0.4932, 0.8299, 0.5768], ["N", 0.5037, 0.3439, 0.5791], ["N", 0.6651, 0.6721, 0.5759], ["N", 0.8366, 0.0017, 0.576], ["N", 0.665, 0.1662, 0.577], ["N", 0.8308, 0.4998, 0.5787], ["N", 0.0027, 0.8368, 0.5782], ["N", 0.9984, 0.3339, 0.5755], ["Ga", 0.1654, 0.6675, 0.5362], ["Ga", 0.3332, 0.9997, 0.536], ["Ga", 0.1672, 0.1664, 0.5355], ["Ga", 0.3345, 0.501, 0.5357], ["Ga", 0.4983, 0.8328, 0.5359], ["Ga", 0.5017, 0.336, 0.5373], ["Ga", 0.6656, 0.6665, 0.5354], ["Ga", 0.8343, 0.0003, 0.5352], ["Ga", 0.6657, 0.167, 0.5361], ["Ga", 0.8325, 0.4987, 0.5368], ["Ga", 0.0016, 0.8342, 0.5364], ["Ga", 0.9997, 0.3339, 0.535], ["N", 0.0, 0.5, 0.5224], ["N", 0.1667, 0.8333, 0.5224], ["N", 0.0, 0.0, 0.5224], ["N", 0.1667, 0.3333, 0.5224], ["N", 0.3333, 0.6667, 0.5224], ["N", 0.3333, 0.1667, 0.5224], ["N", 0.5, 0.5, 0.5224], ["N", 0.6667, 0.8333, 0.5224], ["N", 0.5, 0.0, 0.5224], ["N", 0.6667, 0.3333, 0.5224], ["N", 0.8333, 0.6667, 0.5224], ["N", 0.8333, 0.1667, 0.5224], ["Ga", 0.0, 0.5, 0.4812], ["Ga", 0.1667, 0.8333, 0.4812], ["Ga", 0.0, 0.0, 0.4812], ["Ga", 0.1667, 0.3333, 0.4812], ["Ga", 0.3333, 0.6667, 0.4812], ["Ga", 0.3333, 0.1667, 0.4812], ["Ga", 0.5, 0.5, 0.4812], ["Ga", 0.6667, 0.8333, 0.4812], ["Ga", 0.5, 0.0, 0.4812], ["Ga", 0.6667, 0.3333, 0.4812], ["Ga", 0.8333, 0.6667, 0.4812], ["Ga", 0.8333, 0.1667, 0.4812], ["N", 0.1667, 0.6667, 0.4677], ["N", 0.3333, 1.0, 0.4677], ["N", 0.1667, 0.1667, 0.4677], ["N", 0.3333, 0.5, 0.4677], ["N", 0.5, 0.8333, 0.4677], ["N", 0.5, 0.3333, 0.4677], ["N", 0.6667, 0.6667, 0.4677], ["N", 0.8333, 1.0, 0.4677], ["N", 0.6667, 0.1667, 0.4677], ["N", 0.8333, 0.5, 0.4677], ["N", 0.0, 0.8333, 0.4677], ["N", 1.0, 0.3333, 0.4677], ["Ga", 0.1667, 0.6667, 0.4265], ["Ga", 0.3333, 1.0, 0.4265], ["Ga", 0.1667, 0.1667, 0.4265], ["Ga", 0.3333, 0.5, 0.4265], ["Ga", 0.5, 0.8333, 0.4265], ["Ga", 0.5, 0.3333, 0.4265], ["Ga", 0.6667, 0.6667, 0.4265], ["Ga", 0.8333, 1.0, 0.4265], ["Ga", 0.6667, 0.1667, 0.4265], ["Ga", 0.8333, 0.5, 0.4265], ["Ga", 0.0, 0.8333, 0.4265], ["Ga", 1.0, 0.3333, 0.4265], ["N", 0.0, 0.5, 0.413], ["N", 0.1667, 0.8333, 0.413], ["N", 0.0, 0.0, 0.413], ["N", 0.1667, 0.3333, 0.413], ["N", 0.3333, 0.6667, 0.413], ["N", 0.3333, 0.1667, 0.413], ["N", 0.5, 0.5, 0.413], ["N", 0.6667, 0.8333, 0.413], ["N", 0.5, 0.0, 0.413], ["N", 0.6667, 0.3333, 0.413], ["N", 0.8333, 0.6667, 0.413], ["N", 0.8333, 0.1667, 0.413], ["Ga", 0.0, 0.5, 0.3719], ["Ga", 0.1667, 0.8333, 0.3719], ["Ga", 0.0, 0.0, 0.3719], ["Ga", 0.1667, 0.3333, 0.3719], ["Ga", 0.3333, 0.6667, 0.3719], ["Ga", 0.3333, 0.1667, 0.3719], ["Ga", 0.5, 0.5, 0.3719], ["Ga", 0.6667, 0.8333, 0.3719], ["Ga", 0.5, 0.0, 0.3719], ["Ga", 0.6667, 0.3333, 0.3719], ["Ga", 0.8333, 0.6667, 0.3719], ["Ga", 0.8333, 0.1667, 0.3719], ["N", 0.1667, 0.6667, 0.3584], ["N", 0.3333, 1.0, 0.3584], ["N", 0.1667, 0.1667, 0.3584], ["N", 0.3333, 0.5, 0.3584], ["N", 0.5, 0.8333, 0.3584], ["N", 0.5, 0.3333, 0.3584], ["N", 0.6667, 0.6667, 0.3584], ["N", 0.8333, 1.0, 0.3584], ["N", 0.6667, 0.1667, 0.3584], ["N", 0.8333, 0.5, 0.3584], ["N", 0.0, 0.8333, 0.3584], ["N", 1.0, 0.3333, 0.3584], ["H", 0.3333, 1.0, 0.3369], ["H", 0.1667, 0.1667, 0.3369], ["H", 0.3333, 0.5, 0.3369], ["H", 0.5, 0.8333, 0.3369], ["H", 0.6667, 0.6667, 0.3369], ["H", 0.6667, 0.1667, 0.3369], ["H", 0.8333, 0.5, 0.3369], ["H", 0.0, 0.8333, 0.3369], ["H", 1.0, 0.3333, 0.3369], ["Ga", 0.0001, 0.4956, 0.0009], ["Ga", 0.167, 0.8318, 0.0001], ["Ga", 0.0014, 0.999, 0.9978], ["Ga", 0.1667, 0.3303, 0.0005], ["Ga", 0.3354, 0.667, 0.9997], ["Ga", 0.3296, 0.1605, 0.9996], ["Ga", 0.501, 0.4984, 0.0019], ["Ga", 0.6631, 0.8326, 0.994], ["Ga", 0.5035, 0.0006, 0.0022], ["Ga", 0.6682, 0.3311, 0.0033], ["Ga", 0.8322, 0.6648, 0.0007], ["Ga", 0.8385, 0.1652, 0.0004], ["N", 0.1661, 0.664, 0.0127], ["N", 0.3346, 0.9982, 0.0141], ["N", 0.1674, 0.1642, 0.0138], ["N", 0.334, 0.4989, 0.0141], ["N", 0.5009, 0.8329, 0.013], ["N", 0.5002, 0.3288, 0.0135], ["N", 0.6662, 0.6678, 0.0124], ["N", 0.8329, 0.9955, 0.0128], ["N", 0.671, 0.1672, 0.0142], ["N", 0.834, 0.4973, 0.0142], ["N", 0.0003, 0.832, 0.013], ["N", 0.0024, 0.3326, 0.0145], ["Ga", 0.1671, 0.6666, 0.0543], ["Ga", 0.3333, 1.0, 0.0549], ["Ga", 0.166, 0.1659, 0.0545], ["Ga", 0.3327, 0.4998, 0.0548], ["Ga", 0.5012, 0.8328, 0.0541], ["Ga", 0.4992, 0.3323, 0.055], ["Ga", 0.6669, 0.6686, 0.0539], ["Ga", 0.833, 0.9983, 0.0535], ["Ga", 0.6678, 0.1664, 0.0553], ["Ga", 0.834, 0.5004, 0.0552], ["Ga", 0.0003, 0.8343, 0.0542], ["Ga", 0.0003, 0.3329, 0.055], ["N", 0.0, 0.5, 0.0681], ["N", 0.1667, 0.8333, 0.0681], ["N", 0.0, 0.0, 0.0681], ["N", 0.1667, 0.3333, 0.0681], ["N", 0.3333, 0.6667, 0.0681], ["N", 0.3333, 0.1667, 0.0681], ["N", 0.5, 0.5, 0.0681], ["N", 0.6667, 0.8333, 0.0681], ["N", 0.5, 0.0, 0.0681], ["N", 0.6667, 0.3333, 0.0681], ["N", 0.8333, 0.6667, 0.0681], ["N", 0.8333, 0.1667, 0.0681], ["Ga", 0.0, 0.5, 0.1093], ["Ga", 0.1667, 0.8333, 0.1093], ["Ga", 0.0, 0.0, 0.1093], ["Ga", 0.1667, 0.3333, 0.1093], ["Ga", 0.3333, 0.6667, 0.1093], ["Ga", 0.3333, 0.1667, 0.1093], ["Ga", 0.5, 0.5, 0.1093], ["Ga", 0.6667, 0.8333, 0.1093], ["Ga", 0.5, 0.0, 0.1093], ["Ga", 0.6667, 0.3333, 0.1093], ["Ga", 0.8333, 0.6667, 0.1093], ["Ga", 0.8333, 0.1667, 0.1093], ["N", 0.1667, 0.6667, 0.1228], ["N", 0.3333, 1.0, 0.1228], ["N", 0.1667, 0.1667, 0.1228], ["N", 0.3333, 0.5, 0.1228], ["N", 0.5, 0.8333, 0.1228], ["N", 0.5, 0.3333, 0.1228], ["N", 0.6667, 0.6667, 0.1228], ["N", 0.8333, 1.0, 0.1228], ["N", 0.6667, 0.1667, 0.1228], ["N", 0.8333, 0.5, 0.1228], ["N", 0.0, 0.8333, 0.1228], ["N", 1.0, 0.3333, 0.1228], ["Ga", 0.1667, 0.6667, 0.164], ["Ga", 0.3333, 1.0, 0.164], ["Ga", 0.1667, 0.1667, 0.164], ["Ga", 0.3333, 0.5, 0.164], ["Ga", 0.5, 0.8333, 0.164], ["Ga", 0.5, 0.3333, 0.164], ["Ga", 0.6667, 0.6667, 0.164], ["Ga", 0.8333, 1.0, 0.164], ["Ga", 0.6667, 0.1667, 0.164], ["Ga", 0.8333, 0.5, 0.164], ["Ga", 0.0, 0.8333, 0.164], ["Ga", 1.0, 0.3333, 0.164], ["N", 0.0, 0.5, 0.1775], ["N", 0.1667, 0.8333, 0.1775], ["N", 0.0, 0.0, 0.1775], ["N", 0.1667, 0.3333, 0.1775], ["N", 0.3333, 0.6667, 0.1775], ["N", 0.3333, 0.1667, 0.1775], ["N", 0.5, 0.5, 0.1775], ["N", 0.6667, 0.8333, 0.1775], ["N", 0.5, 0.0, 0.1775], ["N", 0.6667, 0.3333, 0.1775], ["N", 0.8333, 0.6667, 0.1775], ["N", 0.8333, 0.1667, 0.1775], ["Ga", 0.0, 0.5, 0.2186], ["Ga", 0.1667, 0.8333, 0.2186], ["Ga", 0.0, 0.0, 0.2186], ["Ga", 0.1667, 0.3333, 0.2186], ["Ga", 0.3333, 0.6667, 0.2186], ["Ga", 0.3333, 0.1667, 0.2186], ["Ga", 0.5, 0.5, 0.2186], ["Ga", 0.6667, 0.8333, 0.2186], ["Ga", 0.5, 0.0, 0.2186], ["Ga", 0.6667, 0.3333, 0.2186], ["Ga", 0.8333, 0.6667, 0.2186], ["Ga", 0.8333, 0.1667, 0.2186], ["N", 0.1667, 0.6667, 0.2321], ["N", 0.3333, 1.0, 0.2321], ["N", 0.1667, 0.1667, 0.2321], ["N", 0.3333, 0.5, 0.2321], ["N", 0.5, 0.8333, 0.2321], ["N", 0.5, 0.3333, 0.2321], ["N", 0.6667, 0.6667, 0.2321], ["N", 0.8333, 1.0, 0.2321], ["N", 0.6667, 0.1667, 0.2321], ["N", 0.8333, 0.5, 0.2321], ["N", 0.0, 0.8333, 0.2321], ["N", 1.0, 0.3333, 0.2321], ["H", 0.3333, 1.0, 0.2536], ["H", 0.1667, 0.1667, 0.2536], ["H", 0.3333, 0.5, 0.2536], ["H", 0.5, 0.8333, 0.2536], ["H", 0.6667, 0.6667, 0.2536], ["H", 0.6667, 0.1667, 0.2536], ["H", 0.8333, 0.5, 0.2536], ["H", 0.0, 0.8333, 0.2536], ["H", 1.0, 0.3333, 0.2536], ["N", 0.9719, 0.8427, 0.7687], ["O", 0.4734, 0.7846, 0.7632], ["Al", 0.1704, 0.1731, 0.9454], ["O", 0.7203, 0.6357, 0.7338], ["Al", 0.3726, 0.5352, 0.8488], ["Al", 0.3196, 0.7232, 0.7825], ["O", 0.3711, 0.9441, 0.9153], ["O", 0.3398, 0.1557, 0.629], ["O", 0.473, 0.4608, 0.9631], ["O", 0.008, 0.3346, 0.9094], ["Al", 0.4869, 0.1399, 0.6441], ["Al", 0.8582, 0.6585, 0.8241], ["Al", 0.5588, 0.4579, 0.7346], ["O", 0.0326, 0.0368, 0.6311], ["O", 0.5145, 0.0409, 0.9631], ["Al", 0.93, 0.0804, 0.7541], ["O", 0.9402, 0.0665, 0.7939], ["Al", 0.0036, 0.3301, 0.9453], ["Al", 0.5643, 0.5515, 0.7984], ["Al", 0.5671, 0.4042, 0.8487], ["N", 0.9277, 0.1491, 0.8621], ["Al", 0.3338, 0.4929, 0.9505], ["O", 0.4534, 0.4557, 0.8669], ["Al", 0.3091, 0.4221, 0.7061], ["Al", 0.6279, 0.8547, 0.7833], ["Al", 0.3445, 0.9953, 0.9482], ["O", 0.1866, 0.2182, 0.907], ["Al", 0.5926, 0.181, 0.7456], ["N", 0.4965, 0.9849, 0.6314], ["N", 0.6768, 0.5276, 0.8219], ["N", 0.4118, 0.7594, 0.6764], ["O", 0.2722, 0.269, 0.7225], ["La", 0.9985, 0.8102, 0.9291], ["Al", 0.0253, 0.9694, 0.797], ["O", 0.9698, 0.4631, 0.9614], ["O", 0.1833, 0.0728, 0.6809], ["O", 0.6711, 0.7215, 0.7856], ["O", 0.1412, 0.3226, 0.6257], ["Al", 0.7716, 0.0819, 0.8886], ["O", 0.5731, 0.1519, 0.7826], ["O", 0.2451, 0.0135, 0.7281], ["O", 0.9276, 0.6636, 0.8593], ["O", 0.8125, 0.6876, 0.6274], ["Al", 0.8611, 0.0954, 0.8242], ["O", 0.7673, 0.2635, 0.7345], ["O", 0.2351, 0.8256, 0.7709], ["Al", 0.0291, 0.3435, 0.873], ["Al", 0.9987, 0.1756, 0.6422], ["Al", 0.0545, 0.6709, 0.7133], ["O", 0.9903, 0.4695, 0.63], ["La", 0.931, 0.3967, 0.7738], ["La", 0.486, 0.7891, 0.9179], ["O", 0.6653, 0.3299, 0.9571], ["La", 0.3428, 0.0425, 0.8121], ["Al", 0.8011, 0.6768, 0.6998], ["Al", 0.6789, 0.1618, 0.9469], ["O", 0.9627, 0.4496, 0.8625], ["Al", 0.5217, 0.8766, 0.8426], ["N", 0.6483, 0.2996, 0.6343], ["Al", 0.2608, 0.6315, 0.6993], ["O", 0.2786, 0.5334, 0.7265], ["O", 0.181, 0.5503, 0.7887], ["N", 0.0411, 0.9375, 0.8897], ["Al", 0.3491, 0.1713, 0.7083], ["O", 0.3479, 0.65, 0.9615], ["O", 0.8344, 0.1381, 0.627], ["O", 0.979, 0.6292, 0.8036], ["O", 0.4683, 0.3157, 0.9122], ["O", 0.9866, 0.5989, 0.7458], ["Al", 0.6916, 0.7277, 0.6425], ["N", 0.5184, 0.5749, 0.6323], ["N", 0.1666, 0.3334, 0.96], ["O", 0.2045, 0.8753, 0.8474], ["O", 0.3766, 0.8107, 0.815], ["O", 0.753, 0.9263, 0.7539], ["O", 0.9715, 0.021, 0.724], ["O", 0.4328, 0.2291, 0.843], ["N", 0.666, 0.8549, 0.9548], ["O", 0.1907, 0.8534, 0.9617], ["Al", 0.6509, 0.1141, 0.8107], ["O", 0.0758, 0.5602, 0.6872], ["O", 0.5222, 0.2808, 0.7307], ["Al", 0.838, 0.0056, 0.9478], ["O", 0.6904, 0.1576, 0.9105], ["O", 0.3711, 0.5212, 0.915], ["O", 0.6134, 0.9382, 0.8775], ["N", 0.3306, 0.1572, 0.9586], ["O", 0.4913, 0.4852, 0.7031], ["O", 0.4906, 0.4528, 0.7674], ["O", 0.8366, 0.6331, 0.9631], ["Al", 0.044, 0.8534, 0.8585], ["La", 0.5636, 0.4211, 0.6611], ["Al", 0.1242, 0.4483, 0.6481], ["O", 0.7779, 0.5162, 0.6852], ["Al", 0.1812, 0.0246, 0.646], ["O", 0.8786, 0.5522, 0.9134], ["O", 0.2709, 0.4776, 0.6729], ["O", 0.8634, 0.0299, 0.9114], ["Al", 0.0789, 0.9656, 0.7098], ["N", 0.9915, 0.78, 0.6981], ["O", 0.7136, 0.7413, 0.6788], ["Al", 0.4911, 0.3225, 0.9479], ["O", 0.004, 0.2865, 0.6694], ["O", 0.4595, 0.1781, 0.6791], ["N", 0.2765, 0.639, 0.6293], ["La", 0.1588, 0.6409, 0.8394], ["La", 0.815, 0.2998, 0.6861], ["La", 0.246, 0.3519, 0.7752], ["N", 0.1894, 0.8622, 0.6351], ["Al", 0.7958, 0.7779, 0.7584], ["Al", 0.018, 0.0863, 0.8896], ["Al", 0.6706, 0.0102, 0.6426], ["Al", 0.8512, 0.4985, 0.8781], ["La", 0.49, 0.1343, 0.8824], ["O", 0.405, 0.5199, 0.8132], ["O", 0.4145, 0.705, 0.8596], ["O", 0.6984, 0.0517, 0.6782], ["La", 0.9788, 0.6548, 0.6508], ["O", 0.2388, 0.7617, 0.7174], ["O", 0.1938, 0.437, 0.8567], ["O", 0.5345, 0.056, 0.8398], ["O", 0.9555, 0.8562, 0.8269], ["O", 0.196, 0.1144, 0.7948], ["Al", 0.315, 0.9102, 0.738], ["N", 0.8401, 0.1731, 0.9603], ["O", 0.494, 0.0106, 0.7315], ["La", 0.5929, 0.8754, 0.7111], ["O", 0.6795, 0.8659, 0.6278], ["N", 0.6722, 0.9551, 0.8157], ["O", 0.6771, 0.379, 0.8719], ["O", 0.018, 0.2628, 0.7565], ["Al", 0.836, 0.4912, 0.9472], ["Al", 0.359, 0.3741, 0.8978], ["Al", 0.042, 0.7291, 0.7722], ["O", 0.8306, 0.2336, 0.8121], ["Al", 0.4009, 0.6192, 0.6515], ["Al", 0.3383, 0.8188, 0.6452], ["N", 0.0073, 0.0134, 0.9576]]}, "definitions": "The barrier for holes is the channel's valence edge less the insulator's, and that for electrons is the insulator's conduction edge less the channel's. By our own rule, the glass's valence edge passes over one filled level for every 20 anions, which in oxides usually puts it 0.2 to 0.7 eV under the highest, and with nitrogen can put it further. Its conduction edge passes over up to as many empty levels that are spread over fewer than ten atoms.", "run_times": ["r²SCAN and HSE06 on the channel's crystal (4 atoms): 11 s on 16 vCPUs (Intel Xeon).", "melt, quench and vibrations of the glass with PET-MAD, 6 runs (118 atoms): 2,097 to 2,229 s each on 4 vCPUs (AMD EPYC).", "r²SCAN relaxation of the glass in the DFT code, 6 runs (118 atoms): 132 to 334 s each on 16 vCPUs (Intel Xeon).", "levels of the glass in the DFT code, once with HSE06 and twice with dielectric-dependent PBE0, 6 runs (118 atoms): 230 to 458 s each on 16 vCPUs (AMD EPYC, Intel Xeon).", "melt and quench of the insulator on the channel with PET-MAD, 10 runs (306 atoms): 1,052 to 4,009 s each on 16 vCPUs (AMD EPYC, Intel Xeon).", "r²SCAN relaxation of the stack in the DFT code, 10 runs (396 atoms): 361 to 1,203 s each on 16 vCPUs (AMD EPYC, Intel Xeon)."]}